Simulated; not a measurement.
{"formula": "Ti6V2Mo", "space_group": "P-1", "property": "altermagnetism and spin splitting", "method": {"name": "r²SCAN", "program": "dft", "known_error": "Its classing of a given order agreed with a second analysis for all 137 antiferromagnets in our tests, so it is as sure as the calculated order and structure."}, "notes": ["These values belong to the calculated collinear order, which may well not be the real one, and another order would have others.", "The remaining notes are on the crystal's structure and ground state.", "r²SCAN can give a metal moments that are too large, or that the real one lacks, and can choose the wrong order."], "structure": {"cell": {"a": 2.862, "b": 6.852, "c": 7.686, "alpha": 99.53, "beta": 90.56, "gamma": 98.47}, "sites": [["Ti", "2i", 0.1559, 0.6834, 0.1084], ["Ti", "2i", 0.2909, 0.0038, 0.6656], ["Ti", "2i", 0.4336, 0.3421, 0.2352], ["V", "2i", 0.101, 0.3384, 0.5564], ["Mo", "1a", 0, 0, 0]], "relaxed_in": "r²SCAN", "starting_structure": "a calculated one from the Alexandria database"}, "values": {"is_altermagnet": false, "largest_spin_moment_within_a_sphere_μB": 1.61}, "ground_state": {"method": "r²SCAN", "program": "dft", "energy_above_hull_meV_per_atom": 43, "magnetic_order": "antiferromagnetic"}, "notes_on_the_results": {"notes": ["In the calculated order, spins are opposed in all of the V–V pairs at 2.64 Å and in all at 2.86 Å. The real crystal's pattern can be another.", "It isn't an altermagnet, since a translation takes one spin's atoms to the other's, which makes the two spins' bands the same at every k-point. None of the orders that were searched is one."]}}